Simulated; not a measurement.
{"formula": "Ga2GeO5", "space_group": "Pnnm", "property": "orbital make-up of the electronic states", "method": {"name": "r²SCAN, with Löwdin's projections of the states", "program": "our DFT code", "known_error": "In our tests on 61 crystals, our DFT code and VASP agreed within 0.05 eV on a centre and 1 point on a share nine times in ten, but another choice of orbitals often changes a share by 10 to 60% of itself, and typically moves a centre by 0.1 eV, or by 0.3 for an early metal's d and 0.7 for a metal's p."}, "notes": ["Our DFT code projects the states on free atoms' orbitals, made orthogonal by Löwdin's method, and our own script averages over energy, so counts and shares are approximate.", "A shell's centre is the mean energy of the middle 80% of its filled states, over all its element's atoms, and its marks are the means around their 10% and 90% points. Its count includes its share of the bonds, so a formally empty shell has one too.", "What a shell has below the lowest energy that is counted, as in the 2s bands of N, O and F, is left out, so its count can be short.", "Energies are from the valence-band top, and states are counted down to −12 eV, or −17 for Ga 4s and Ge 4s. A shell may have gaps between its marks, so its centre is a mean and needn't be a level. Weight in a distant band can pull a mark far out, and the centre too.", "The shares of the highest filled and the lowest empty state are means over any states that are degenerate with them. Those within 0.3 eV can differ, since a flatter band nearby can outweigh that state.", "The rest of the states lies in shells that aren't named, such as most elements' outer s, or in no orbital, as between the atoms.", "The remaining notes are on the crystal's structure and ground state.", "The gap in r²SCAN is typically 20 to 30% too narrow, by our tests."], "structure": {"cell": {"a": 8.12, "b": 8.286, "c": 5.842}, "sites": [["Ga", "4e", 0, 0, 0.2437], ["Ga", "4g", 0.1304, 0.3601, 0], ["Ge", "4g", 0.2464, 0.7511, 0], ["O", "4g", 0.0741, 0.1367, 0], ["O", "4g", 0.1003, 0.5983, 0], ["O", "4g", 0.4309, 0.638, 0], ["O", "8h", 0.2289, 0.8732, 0.2439]], "relaxed_in": "r²SCAN", "starting_structure": "a calculated one from the Materials Cloud three-dimensional crystals database, as copied in the data set Massive Atomic Diversity"}, "values": {"filled_shells": {"Ga 4s": {"electrons_per_atom": 0.5, "centre_eV": -5.79, "lower_mark_eV": -7.4, "upper_mark_eV": -3.4}, "Ga 4p": {"electrons_per_atom": 0.7, "centre_eV": -3.53, "lower_mark_eV": -5.5, "upper_mark_eV": -1.6}, "Ge 4s": {"electrons_per_atom": 0.6, "centre_eV": -7.27, "lower_mark_eV": -9.1, "upper_mark_eV": -4.8}, "Ge 4p": {"electrons_per_atom": 0.9, "centre_eV": -4.11, "lower_mark_eV": -6.0, "upper_mark_eV": -2.2}, "O 2p": {"electrons_per_atom": 5.0, "centre_eV": -2.49, "lower_mark_eV": -5.9, "upper_mark_eV": -0.5}}, "shares_within_0.3_eV_of_the_valence_band_top_percent": {"O 2p": 97, "Ga 4p": 1, "the rest": 2}, "shares_within_0.3_eV_of_the_conduction_band_bottom_percent": {"Ga 4s": 42, "Ge 4s": 18, "O 2p": 7, "Ga 4p": 3, "Ge 4p": 2, "the rest": 29}, "shares_of_the_highest_filled_state_percent": {"O 2p": 98, "the rest": 2}, "shares_of_the_lowest_empty_state_percent": {"Ga 4s": 46, "Ge 4s": 19, "O 2p": 4, "Ge 4p": 1, "the rest": 30}}, "ground_state": {"method": "r²SCAN", "program": "our DFT code", "energy_above_hull_meV_per_atom": 14, "magnetic_order": "none"}, "run_times": {"this_property": ["Our DFT code, r²SCAN single point with density of states (32 atoms, 45 k-points, 490-point k-mesh for the density of states): 26 s on 16 vCPUs (AMD EPYC)."]}}